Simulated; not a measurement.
{"material": "monolayer MoSSe (S side down) on Hf(0001)", "family": "contacts to monolayer semiconductors", "design": {"channel": "S-down-MoSSe", "contact": "Hf", "face": null}, "system": "monolayer MoSSe (S side down) on Hf(0001)", "channel": "MoSSe (S side down)", "contact": "Hf", "contact_structure": "hcp", "contact_face": "(0001)", "method": "One unstrained sheet on a slab of the contact, relaxed in r²SCAN+rVV10 by our DFT code, with 0.1 eV of Gaussian smearing, from a structure that the learned potential PET-MAD had chosen and relaxed. The free sheet's HSE06 band edges, with spin–orbit shifts from r²SCAN in VASP, are placed by the electrostatic potential at the sheet's innermost atoms. The values are the cells' weighted mean.", "check_against_measurements": {"summary": "Against published spectra of 18 monolayers on clean conductors (such as those of Bruix et al.), hole barriers were 0.20 eV off (root mean square, and 0.64 at worst), and the change from one channel to another 0.13 eV off, while three monolayer transistors' electron barriers (Xing et al. and Liu et al.) were 0.16 to 0.63 eV under the calculated ones. The change from one contact to another is much less sure: in those spectra it was 0.23 eV off, no better than predicting no change (0.20), and in devices, mostly of thicker flakes that were calculated as one sheet, it was 0.34 eV off against 0.42, a gain that rests on one laboratory's series, with only 5 of 14 large calculated changes measured at half their size or more. One more measured contact gave no result, as its relaxation didn't settle. A later comparison, with one spectrum each of MoSSe, WSSe, PtTe₂, phosphorene, arsenene and PbI₂ (such as that of Sakano et al.), was worse: their hole barriers were 0.38 eV off (0.73 for phosphorene), and a change of channel 0.41 eV, against 0.73 for predicting none. Beyond those, only the dichalcogenides of Mo and W, PtSe₂, InSe and GaSe were compared. The other properties, the metallic compounds and most of the other contacts weren't.", "properties": {"electron barrier": {"bar": "missed, with an error of 0.23 eV in a change of contact in spectra, against 0.20 for predicting no change, though it met the bar in devices and, over all the spectra, for a change of channel", "least_change_taken_as_resolved": "0.45 eV"}, "hole barrier": {"bar": "missed, with an error of 0.23 eV in a change of contact in spectra, against 0.20 for predicting no change, though it met the bar in devices and, over all the spectra, for a change of channel", "least_change_taken_as_resolved": "0.45 eV"}}, "failed": {"a barrier's change between two contacts, against spectra": "an error in a change of 0.23 eV, against a bar of 0.40 and 0.20 for predicting no change, though it beat that against devices"}}, "limits": "This is an ideal, clean and static contact to an undoped sheet, unlike a metal that is evaporated straight onto one. The free sheet's edges are moved rigidly, which leaves out the contact's screening of the gap and the mixing of their states. Barriers read from transistors can be far lower. Only pure Fe, Co and Ni have spin, and no charge density wave is looked for, though a contact's free top layer can relax into one. The sheet can shift one thin slab's work function by up to about 0.3 eV.", "notes": ["its edges are moved with the potential at its middle, so once carriers enter a band that lies on one side, the barriers can be off by about 0.3 eV"], "caution": "Some of these results are doubtful; see the notes after them.", "definitions": "The electron barrier is the sheet's conduction edge less the Fermi level, and the hole barrier the Fermi level less its valence edge. The spacing is between the two facing planes of atoms. The work of separation parts the two without letting either relax.", "free_sheet": {"structure": "Janus 2H", "lattice_A": [3.237, 3.237], "ionisation_energy_eV": 6.376, "electron_affinity_eV": 4.429}, "values": {"electron_barrier_eV": 0.801, "hole_barrier_eV": 1.146, "work_function_of_slab_underside_eV": 4.51, "vacuum_level_change_on_adding_sheet_eV": -0.188, "rigid_work_of_separation_J_per_m2": 3.396, "spacing_between_outer_planes_A": 1.742}, "cells": [{"contact_thickness": "4 planes", "contact_strains": [0.0161, 0.0161], "area_A2": 9.07, "weight": 0.5, "values": {"electron_barrier_eV": 0.801, "hole_barrier_eV": 1.146, "work_function_of_slab_underside_eV": 4.508, "vacuum_level_change_on_adding_sheet_eV": -0.182, "rigid_work_of_separation_J_per_m2": 3.365, "spacing_between_outer_planes_A": 1.752}, "largest_force_eV_per_A": 0.007, "structure_from_learned_potential": {"cell_A": [[3.237, 0.0, 0.0], [-1.618, 2.803, 0.0], [0.0, 0.0, 26.539]], "symbols": ["Mo", "S", "Se", "Hf", "Hf", "Hf", "Hf"], "positions_A": [[1.636, 2.786, 17.87], [1.638, 4.658, 16.214], [1.637, 4.654, 19.54], [0.02, -0.011, 14.49], [0.0, 1.869, 11.985], [0.0, 0.0, 9.402], [0.0, 1.869, 7.0]]}, "structure_after_dft": {"cell_A": [[3.237, 0.0, 0.0], [-1.618, 2.803, 0.0], [0.0, 0.0, 26.539]], "symbols": ["Mo", "S", "Se", "Hf", "Hf", "Hf", "Hf"], "positions_A": [[1.617, 2.802, 17.885], [1.617, 4.67, 16.196], [1.617, 4.671, 19.55], [-0.001, -0.002, 14.444], [0.0, 1.869, 11.969], [0.0, 0.0, 9.379], [0.0, 1.869, 7.051]]}}, {"contact_thickness": "5 planes", "contact_strains": [0.0161, 0.0161], "area_A2": 9.07, "weight": 0.5, "values": {"electron_barrier_eV": 0.802, "hole_barrier_eV": 1.146, "work_function_of_slab_underside_eV": 4.512, "vacuum_level_change_on_adding_sheet_eV": -0.194, "rigid_work_of_separation_J_per_m2": 3.428, "spacing_between_outer_planes_A": 1.732}, "largest_force_eV_per_A": 0.008, "structure_from_learned_potential": {"cell_A": [[3.237, 0.0, 0.0], [-1.618, 2.803, 0.0], [0.0, 0.0, 29.057]], "symbols": ["Mo", "S", "Se", "Hf", "Hf", "Hf", "Hf", "Hf"], "positions_A": [[0.017, -0.018, 20.387], [0.019, 1.854, 18.732], [0.019, 1.849, 22.057], [0.02, -0.012, 17.012], [0.0, 1.869, 14.489], [0.0, 0.0, 11.976], [0.0, 1.869, 9.401], [0.0, 0.0, 7.0]]}, "structure_after_dft": {"cell_A": [[3.237, 0.0, 0.0], [-1.618, 2.803, 0.0], [0.0, 0.0, 29.057]], "symbols": ["Mo", "S", "Se", "Hf", "Hf", "Hf", "Hf", "Hf"], "positions_A": [[-0.001, -0.001, 20.373], [-0.001, 1.868, 18.689], [-0.001, 1.868, 22.039], [-0.001, -0.001, 16.958], [0.0, 1.869, 14.442], [0.0, 0.0, 11.977], [0.0, 1.869, 9.425], [0.0, 0.0, 7.088]]}}], "notes_on_the_results": {"notes": ["the sheet is polar, so its ionisation energy and affinity are those of the side that faces the contact; on the free sheet's far side the vacuum level differs from that side's by −0.74 eV, in r²SCAN", "the sheet is bound by over 2 J/m², so mixed states probably fill its gap, and the barriers only say where the free sheet's edges would lie"]}, "run_times": ["starting structure from the learned potential PET-MAD, 2 runs (7 to 8 atoms): 19 to 23 s each on 16 vCPUs (AMD EPYC).", "r²SCAN+rVV10 relaxation in our DFT code, 2 runs (7 to 8 atoms): 21 to 26 s each on 16 vCPUs (AMD EPYC).", "r²SCAN+rVV10 single point in our DFT code, 2 runs (7 to 8 atoms): 17 to 24 s each on 16 vCPUs (AMD EPYC).", "r²SCAN+rVV10 single points on the whole and its two parts in our DFT code, 2 runs (7 to 8 atoms): 20 to 21 s each on 16 vCPUs (AMD EPYC)."]}